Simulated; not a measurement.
{"formula": "Ag2NiO2", "space_group": "C2/m", "property": "surface energy and work function", "of": {"face": "(0 0 1)", "termination": "Ag, with O at 1.95 Å beneath it as cut"}, "method": {"name": "r²SCAN on a slab", "program": "dft", "known_error": "In our r²SCAN tests on four faces of Fe and Ni, work functions were 0.25 to 1.0 eV too low, and Fe's mean surface energy matched measurement; other magnets' are untested."}, "notes": ["The slab was started in the crystal's magnetic order, and no other was tried at the face.", "The surface stress is rough: in our test on one face of a metal, it went from 0.8 to 1.9 N/m with the mesh and the thickness.", "The moments are sizes, for each element's outermost atoms, however deep those lie. Each is within a sphere whose radius is about 0.4 of its atom's shortest bond, so a change in that bond at the face changes the value by that alone.", "The cut breaks 41.2 Ag–Ag (2.82 to 2.88 Å) bonds per nm², for the two new faces together.", "The slab's atoms weren't shaken in DFT, so any distortion that orders the orbitals at the face may have been missed. In our tests with a U on six faces whose ions have a choice of orbitals, shaking lowered two surface energies, by 12 and 23%.", "The slab is bare and stoichiometric. A learned potential (PET-OMat) chose its cut and starting positions, from which r²SCAN relaxed it. A reconstruction may have been missed, and no other thickness was tried.", "The remaining notes are on the crystal's structure and ground state.", "A real form can lie above another if it is made at high pressure or temperature. DFT can also misrank two forms, as r²SCAN puts rutile above anatase, and hcp Co above bcc.", "Without a U, r²SCAN can turn an insulating oxide or halide with moments into a metal.", "r²SCAN can give a metal moments that are too large, or that the real one lacks, and can choose the wrong order."], "caution": "Some of these results are doubtful; see the notes after them.", "structure": {"cell": {"a": 4.991, "b": 2.917, "c": 8.214, "beta": 93.36}, "sites": [["Ag", "4i", 0.1886, 0, 0.6397], ["Ni", "2a", 0, 0, 0], ["O", "4i", 0.3316, 0, 0.1232]], "relaxed_in": "r²SCAN", "starting_structure": "a measured one from the Crystallography Open Database", "slab": {"atoms": 20, "thickness_A": 16.4, "surface_cell": {"a": 2.92, "b": 4.99, "gamma": 90.0}}}, "values": {"surface_energy_J_per_m2": 1.29, "work_function_eV": 5.12, "tensile_surface_stress_averaged_over_directions_N_per_m": 2.3, "outer_atoms_move_out_from_slab_middle_A": {"Ag": 0.03}, "moment_within_spheres_of_topmost_atoms_μB": {"Ni": 0.85}, "their_moment_within_spheres_in_the_crystal_μB": {"Ni": 0.88}}, "ground_state": {"method": "r²SCAN", "program": "dft", "energy_above_hull_meV_per_atom": 34, "magnetic_order": "antiferromagnetic", "kind_of_order_is_decided_in_this_method": false}, "notes_on_the_results": {"notes": ["In r²SCAN+U (U = 2.4 eV on Ni) the crystal is a metal. Here it's relaxed and cut without the U, which our slabs keep only for closed shells, or for magnets with a clear gap. The slab's d or f electrons may still have settled in other orbitals than the crystal's, which isn't checked directly.", "The remaining notes are on the crystal's structure and ground state.", "The crystal's relaxation began in space group R-3m with 5 atoms in the primitive cell, and didn't keep that symmetry.", "Another structure of this formula, in space group C2/m too, with much the same sites but 5% larger in volume, lies 25 meV per atom below the crystal.", "The magnetic order is undecided, since the lowest states are too close to rank with confidence.", "The pattern of the opposed spins is in doubt, since the order that was lowest in rougher runs seems to lack a change of structure by which the ground state gained."]}, "run_times": {"this_property": ["The learned potential PET-OMat, first guess at the structure, which DFT may not use (10 atoms): 13 s on 4 vCPUs (AMD EPYC).", "The learned potential PET-OMat, screening and relaxations of candidate slabs, 3 runs (at most 96 atoms): from 32 s (1 face) to 2.3 min (15 faces) on 16 vCPUs (AMD EPYC), summing to 3.7 min.", "r²SCAN relaxation in a fixed cell, 3 runs (spin-polarised, cell with vacuum): from 28 s (20 atoms, 104 k-points, 4 steps) to 4.6 min (50 atoms, 35 k-points, 6 steps) on 16 vCPUs (AMD EPYC), summing to 7.3 min.", "r²SCAN single point, 6 runs (spin-polarised): from 30 s (20 atoms, 209 k-points, cell with vacuum) to 4.4 min (50 atoms, 60 k-points, cell with vacuum) on 16 vCPUs (AMD EPYC), summing to 11 min.", "Together these used 6.0 vCPU-hours.", "These runs were for 3 cuts of its faces together."]}}